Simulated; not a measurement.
{"material": "amorphous Hf₆₂La₃₈ oxide", "nominal_atomic_percent": {"Hf": 22.06, "La": 13.52, "O": 64.41}, "how_its_cells_were_made": "The learned potential PET-MAD-S 1.6 cooled 6 melts of about 103 atoms (starting temperature 4300 to 4500 K) at 96 to 99 K/ps, with its pressure corrected to DFT's, to 45% of their starting temperature, and then to 300 K in a few ps. VASP, in r²SCAN+rVV10 without spin, then relaxed each glass's atoms and volume at 0 K. Springs kept the hot anions from pairing. So fast a quench leaves more disorder than a real glass has, and the composition may really crystallise or unmix.", "cell": "Number 3 of 6. One cell's values scatter about the glass's.", "atoms_in_the_cell": {"Hf": 23, "La": 14, "O": 67}, "structure": {"method": "A learned potential's quench, last relaxed in r²SCAN+rVV10 by our DFT code.", "cubic_cell_side_angstrom": 11.431, "positions_angstrom": {"Hf": [[5.22, 10.78, 10.92], [3.84, 6.42, 5.64], [2.32, 3.62, 6.41], [9.46, 1.49, 1.28], [10.93, 9.9, 1.45], [3.21, 4.52, 10.33], [7.26, 8.46, 10.14], [3.23, 8.17, 2.46], [3.29, 3.45, 2.67], [0.69, 6.48, 0.17], [3.67, 7.71, 10.66], [0.42, 1.68, 3.74], [8.78, 5.46, 7.57], [0.85, 5.65, 4.1], [6.26, 1.75, 2.49], [0.44, 3.59, 1.08], [6.9, 7.78, 5.45], [5.81, 5.42, 3.08], [9.26, 6.07, 10.61], [5.78, 3.63, 6.13], [1.52, 10.63, 9.71], [9.83, 11.34, 9.59], [0.94, 9.08, 4.57]], "La": [[6.93, 2.86, 10.13], [8.87, 3.48, 4.32], [0.38, 0.22, 6.75], [9.59, 8.87, 7.33], [8.93, 11.0, 4.29], [3.97, 1.56, 8.49], [6.25, 9.49, 2.32], [9.4, 6.91, 2.67], [7.25, 0.29, 7.58], [3.86, 9.32, 7.51], [4.2, 0.22, 4.86], [11.22, 3.21, 9.02], [1.17, 6.98, 8.02], [2.75, 11.42, 1.57]], "O": [[2.48, 8.87, 9.46], [1.59, 2.1, 1.99], [4.07, 1.65, 3.02], [4.17, 9.21, 0.66], [3.31, 0.05, 10.54], [4.62, 5.98, 10.57], [2.38, 3.73, 8.53], [8.0, 7.25, 0.17], [0.9, 4.43, 10.72], [5.31, 8.82, 9.63], [2.49, 7.37, 4.16], [4.61, 3.12, 10.11], [6.34, 11.41, 3.71], [0.19, 0.85, 9.27], [8.25, 7.07, 8.89], [10.93, 6.86, 9.94], [0.76, 2.51, 6.89], [10.44, 5.1, 4.22], [1.62, 3.44, 4.27], [8.54, 6.94, 6.23], [4.19, 4.7, 6.69], [10.29, 5.32, 0.7], [7.76, 5.13, 2.92], [4.93, 8.21, 5.64], [10.6, 2.47, 11.38], [7.65, 9.56, 6.1], [8.29, 1.51, 3.02], [6.14, 2.47, 7.69], [5.33, 3.71, 2.07], [7.79, 4.15, 6.47], [2.38, 7.41, 0.83], [9.27, 9.47, 2.58], [10.53, 2.89, 2.51], [2.82, 3.96, 0.8], [5.93, 5.82, 5.15], [10.82, 0.28, 2.55], [1.66, 8.96, 6.41], [9.69, 11.14, 0.2], [10.71, 9.86, 5.34], [3.82, 2.3, 6.08], [0.96, 10.65, 0.2], [2.16, 6.4, 10.03], [11.24, 9.75, 8.91], [1.58, 0.18, 4.51], [8.32, 9.85, 9.2], [3.4, 7.05, 7.5], [3.82, 4.98, 3.88], [11.32, 7.47, 4.14], [8.7, 4.5, 9.48], [7.35, 7.87, 3.62], [6.91, 9.8, 0.13], [1.0, 5.37, 2.1], [9.57, 11.26, 7.41], [5.98, 0.55, 9.59], [3.94, 9.9, 3.2], [10.33, 1.5, 5.0], [10.98, 7.94, 1.01], [4.98, 7.15, 2.43], [1.78, 5.57, 5.96], [7.55, 2.08, 0.77], [1.34, 9.49, 2.58], [2.41, 11.25, 7.95], [5.09, 11.24, 6.95], [5.34, 0.35, 1.18], [6.33, 2.82, 4.41], [8.7, 1.49, 9.3], [10.68, 5.24, 7.58]]}}, "density": {"method": "The volume that VASP's r²SCAN+rVV10 gave after the learned potential's quench.", "known_error": "It was 4% from the measured density (root mean square) in 45 oxide glasses and dense films.", "g_per_cm3": 7.92}, "thermal_conductivity": {"method": "Calculated by the harmonic theory of Allen and Feldman, in r²SCAN+rVV10 without spin, by our plane-wave PAW DFT code. That relaxed the cell's atoms again at its volume, to 0.003 eV/Å, and found its force constants by perturbation theory, at 500 eV and Γ. They were interpolated to 4×4×4 wavevectors, with the long-ranged forces of the Born charges. A mode's diffusivity sums its couplings to the others by the heat flux, and we gave that sum's delta function a Gaussian's standard deviation of 0.94 meV, which is four spacings of the lower half of the modes. The modes have Bose–Einstein statistics, and the structure is frozen at every temperature. Anharmonicity, the long free paths of sound waves, any electrons' heat and a film's interfaces are left out.", "known_error": "It usually reads low, and it failed its check on films. For about 55 bulk oxide glasses at room temperature, it gave a median 0.8 of the measured value, and 0.65 to 1.1 for eight in ten. About a quarter of those were measured as diffusivities, which we multiplied by our own heat capacities. For 19 oxide and nitride films the median was 0.8 too, but that range was 0.5 to 1.6, and it predicted the changes between one laboratory's films no better than assuming none. In–Zn and In–Ga–Zn oxides read 0.45 to 0.75, and no oxide of Hf or Zr could be checked. Other temperatures are nearly unchecked, and the cold values can be much lower still, as Si₃N₄'s was at 100 K.", "at_300_k_w_per_m_k": 0.751, "along_x_y_and_z_at_300_k_w_per_m_k": [0.773, 0.737, 0.742], "by_temperature_w_per_m_k": {"100 K": 0.394, "150 K": 0.534, "200 K": 0.633, "250 K": 0.703, "300 K": 0.751, "400 K": 0.809, "500 K": 0.841, "600 K": 0.859}}, "dielectric_response": {"method": "Perturbation theory in r²SCAN+rVV10 by our DFT code, on a shifted 2×2×2 mesh, with the ions' part from the harmonic modes at Γ. One soft mode can dominate that part in a cell.", "known_error": "These weren't themselves checked against measurements. In 356 oxide cells both constants were a median 2% above those of a method in VASP, whose static constant erred by about 25% against measured oxides. That one was 1.6 to 1.8 times too high for five of nine films with much La or Zr, and only 0.4 to 0.6 of the four highest measured constants, those of Nb₂O₅, SrTa₂O₆, LaLuO₃ and a bismuth borate.", "electronic_dielectric_constant": 4.18, "static_dielectric_constant": 18.6, "mean_born_charges_e": {"Hf": 4.73, "La": 4.2, "O": -2.5}}, "run_times": ["r²SCAN+rVV10 relaxation, perturbation theory with a field and Allen–Feldman sums in our DFT code (104 atoms): 1,005 s on 16 vCPUs (AMD EPYC)."]}